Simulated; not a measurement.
{"formula": "Mg5Ni6Ga", "space_group": "Immm", "property": "orbital make-up of the electronic states", "method": {"name": "r²SCAN, with Löwdin's projections of the states", "program": "our DFT code", "known_error": "In our tests on 61 crystals, our DFT code and VASP agreed within 0.05 eV on a centre and 1 point on a share nine times in ten, but another choice of orbitals often changes a share by 10 to 60% of itself, and typically moves a centre by 0.1 eV, or by 0.3 for an early metal's d and 0.7 for a metal's p."}, "notes": ["Our DFT code projects the states on free atoms' orbitals, made orthogonal by Löwdin's method, and our own script averages over energy, so counts and shares are approximate.", "A shell's centre is the mean energy of the middle 80% of its filled states, over all its element's atoms, and its marks are the means around their 10% and 90% points. Its count includes its share of the bonds, so a formally empty shell has one too.", "Energies are from the Fermi level, and states are counted down to −12 eV, or −17 for Ga 4s and Ga 4p. A shell may have gaps between its marks, so its centre is a mean and needn't be a level. Weight in a distant band can pull a mark far out, and the centre too.", "Densities of states are of both spins, and are converged to about 5%, except beside narrow peaks and in dips. Those at the Fermi level are averaged over about 0.1 eV, so beside a steep edge they take in its tail.", "The rest of the states lies in shells that aren't named, such as most elements' outer s, or in no orbital, as between the atoms. Most metals' empty p shells aren't projected on, so their neighbours' counts and shares take in part of that weight."], "caution": "The crystal's structure or ground state is in some doubt; see the notes after the results.", "values": {"filled_shells": {"Ni 3d": {"electrons_per_atom": 9.1, "centre_eV": -1.87, "lower_mark_eV": -3.0, "upper_mark_eV": -1.1}, "Ga 4s": {"electrons_per_atom": 1.4, "centre_eV": -7.33, "lower_mark_eV": -9.1, "upper_mark_eV": -3.5}, "Ga 4p": {"electrons_per_atom": 3.1, "centre_eV": -3.69, "lower_mark_eV": -6.2, "upper_mark_eV": -0.9}}, "states_at_the_fermi_level_per_eV_per_atom": 0.35, "mean_states_per_eV_per_atom_in_ranges_from_the_fermi_level": {"−1.5 to 0 eV": 1.07, "−0.3 to 0 eV": 0.32, "0 to 0.3 eV": 0.54, "0 to 1.5 eV": 0.37}, "shares_at_the_fermi_level_percent": {"Ni 3d": 55, "Ga 4p": 8, "Ga 4s": 1, "the rest": 36}, "states_at_the_fermi_level_per_eV_per_atom_of_its_element": {"Ni 3d": 0.39, "Ga 4s": 0.046, "Ga 4p": 0.36}}, "structure": {"cell": {"a": 4.228, "b": 5.986, "c": 12.669}, "sites": [["Mg", "2a", 0, 0, 0], ["Mg", "4i", 0, 0, 0.3266], ["Mg", "4j", 0.5, 0, 0.1644], ["Ni", "4h", 0, 0.2288, 0.5], ["Ni", "8l", 0, 0.2615, 0.16], ["Ga", "2d", 0.5, 0, 0.5]], "relaxed_in": "r²SCAN", "starting_structure": "a calculated one from the Alexandria database"}, "ground_state": {"method": "r²SCAN", "program": "our DFT code", "energy_above_hull_meV_per_atom": 68, "magnetic_order": "ferromagnetic"}, "notes_on_the_results": {"notes": ["Within 1.5 eV of the Fermi level the density of states, per eV and atom and averaged over about 0.1 eV, is highest (3.57) at the lower end of that range. Within 1.5 eV of the Fermi level it is lowest (0.25) at the upper end of that range.", "The remaining notes are on the crystal's structure and ground state.", "The crystal's relaxation began in space group C2/m with 12 atoms in the primitive cell, and ended within 0.03 Å of the higher symmetry of space group Immm.", "DFT often gives a metal weak moments that the real one lacks, so this one's may not be real."]}, "run_times": {"this_property": ["Our DFT code, r²SCAN single point with density of states (12 atoms, 441 k-points, 2,304-point k-mesh for the density of states, spin-polarised): 88 s on 16 vCPUs (AMD EPYC)."]}}